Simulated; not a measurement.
{"formula": "Sr2PdAuIn4", "space_group": "Amm2", "property": "optical response and colour of a metal", "method": {"name": "r²SCAN", "program": "dft", "known_error": "In our tests on 21 metals, its reflectance near 633 nm missed the measured one by 4 percentage points in the median, but by 19 to 28 in copper, TiN and AuAl₂, and in an earlier test by 38 in VN."}, "notes": ["The spectrum is that of independent particles, without local fields or spin–orbit coupling. The free electrons' damping isn't calculated, but taken as 0.1 eV. The transitions between bands are smeared by 0.1 eV, and their lifetimes, which would smooth peaks and dips, are left out.", "A reflectance is a flat surface's at normal incidence, and the colour is that of its mirror reflection in daylight. They and ε are means over polarisations. The film is free-standing and has that mean ε, and the sunlight is AM1.5G. The sphere is far smaller than the wavelength, and a value for a range is a mean over photon energy. The dip is the lowest clear local minimum from 390 to 750 nm, and its place is only rough.", "The lowest plasmon is taken as the first energy at which ε₁ rises through zero with an ε₂ under 2, or under 5 if that zero is sharp. The strongest peak of energy loss can lie far higher. Over 8 eV ε₁ often grazes zero, so the plasmon can be many eV wide, and another zero could have counted. Its energy hasn't been tested against measurement."], "values": {"unscreened_plasma_energy_of_free_electrons_eV": 4.26, "least_unscreened_plasma_energy_over_polarisations_eV": 3.88, "polarisation_of_plasmon_and_onset": "along a", "lowest_plasmon_eV": 10.91, "interband_onset_eV": null, "reflectance_percent": {"450 nm": 56, "550 nm": 55, "633 nm": 52, "650 nm": 51}, "permittivity_at_633_nm": {"ε1": -0.07, "ε2": 17}, "dip_in_reflectance": {"wavelength_nm": 660, "reflectance_percent": 51}, "interband_ε2": {"0.5 eV": 43, "0.75 eV": 41, "1 eV": 33, "1.25 eV": 27, "1.5 eV": 21, "2 eV": 17, "3 eV": 13, "5 eV": 4.0}, "plasmonic_quality_−ε1/ε2_at_633_nm": 0.0, "colour_CIELAB": {"L*": 79, "a*": -3, "b*": -1, "C*": 3}, "sunlight_absorbed_by_an_opaque_piece_percent": 39, "daylight_through_a_10_nm_film_percent": 24, "width_of_hyperbolic_range_eV": 0.0, "absorption_of_a_small_sphere_in_water_um2_per_um3": {"400 to 700 nm": 16, "700 to 1350 nm": 6.2}, "mean_interband_ε2_from_800_to_2500_nm": 33}, "structure": {"cell": {"a": 7.871, "b": 4.593, "c": 11.173}, "sites": [["Sr", "2a", 0, 0, 0], ["Sr", "2b", 0.5, 0, 0.1273], ["Pd", "2a", 0, 0, 0.2793], ["Au", "2b", 0.5, 0, 0.8435], ["In", "4c", 0.1916, 0, 0.711], ["In", "4c", 0.2996, 0, 0.4134]], "relaxed_in": "r²SCAN", "starting_structure": "a calculated one from the Open Quantum Materials Database"}, "ground_state": {"method": "r²SCAN", "program": "dft", "energy_above_hull_meV_per_atom": 4, "magnetic_order": "none"}, "notes_on_the_results": {"notes": ["The free electrons' plasma energy is 4.26 eV (4.5 along a, 4.4 along b and 3.9 along c). The plasmon is given for light polarised along a, where the crystal conducts best. With the transitions between bands, the lowest plasmon lies at 10.91 eV, where that polarisation's ε₁ rises through zero and ε₂, with the free electrons' part, is 0.72.", "For light polarised along a, the ε₂ of the transitions between bands is already over 1 at 0.3 eV, the lowest energy that is looked at, so no onset is given. A clear window, in which it stays under 1 just above the plasmon, is looked for only where the plasmon lies under 5 eV.", "At 633 nm, by axis, ε is −2.3 + 16i along a, 6.8 + 15i along b and −4.7 + 20i along c. Depending on the polarisation, it reflects 53% along a, 43% along b and 59% along c, a contrast of 16 points.", "The absorption of a small sphere of it in water has no strong, clear peak between 0.5 and 5 eV, but rises to 120 μm² per μm³ by 5 eV. The sphere's plasmon needs ε₁ near −3.5 and a small ε₂.", "From 1.74 eV to 2.33 eV, ε₁ is negative for one polarisation and positive for another, and that is the widest of several such stretches. But to count as hyperbolic it has to be larger in size than ε₂ in both, and no such range is 0.05 eV wide. Within that stretch it comes nearest at 2.08 eV, where ε is −2.3 + 17i along a, 6.9 + 18i along b and −4.9 + 19i along c."]}, "run_times": {"this_property": ["r²SCAN single point with independent-particle optics (8 atoms, 288 k-points, 72 empty bands, k·p interpolation between the k-points): 40 min on 4 vCPUs (AMD EPYC)."]}}